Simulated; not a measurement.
{"formula": "AgCuAs2O6", "space_group": "C2/c", "property": "phonon spectrum", "method": {"name": "harmonic phonons by finite displacements in r²SCAN", "program": "The DFT code for the forces and phonopy 4.13 for the interpolation, with our own scripts for the force constants and sums", "known_error": "In our tests of r²SCAN on insulators without moments, the highest optical frequency at Γ, without any longitudinal shift, was typically 1.3% from the measured one (91 crystals) and the entropy at 298 K 1.2% (62), with nine in ten within about 6 and 4%, but one soft polar mode was 30% too low."}, "notes": ["The force constants are from frozen waves at 6 distinct wavevectors, on a superlattice that is at least 10 Å across. One further wave was calculated apart, and the interpolation doesn't use it.", "The LO–TO splitting is from Born charges and ε∞ found by perturbation theory with r²SCAN.", "The optical frequencies at Γ are without the shift of the longitudinal modes.", "The sums over the modes are given whether or not the crystal survives to each temperature, and leave out anharmonicity and thermal expansion.", "An instability between the calculated wavevectors could be missed, as could a weak one to a uniform strain.", "The Debye temperature is that of a Debye spectrum with the same mean frequency, and can lie far from the usual one, which rests on the sound waves.", "A negative frequency is an imaginary one.", "Wavevectors q are in the reciprocal axes of the conventional cell.", "The remaining notes are on the crystal's structure and ground state.", "r²SCAN binds monovalent Cu in oxides too weakly against divalent Cu and the metal, by about 0.1 eV for each Cu atom in our test against measurement. So it makes Cu₂O unstable against CuO and Cu, though the real one is stable.", "r²SCAN puts Cu's and Ag's filled d levels too high, so such a compound's gap is typically 0.8 to 1.5 eV too narrow, and can close."], "caution": "Some of these results are doubtful; see the notes after them.", "structure": {"cell": {"a": 10.716, "b": 10.468, "c": 5.182, "beta": 106.85}, "sites": [["Ag", "4e", 0, 0.0991, 0.25], ["Cu", "4e", 0, 0.7402, 0.25], ["As", "8f", 0.2007, 0.4125, 0.2078], ["O", "8f", 0.1198, 0.2787, 0.0983], ["O", "8f", 0.1382, 0.0901, 0.6966], ["O", "8f", 0.1404, 0.4618, 0.4753]], "relaxed_in": "r²SCAN", "starting_structure": "a calculated one from the Alexandria database"}, "values": {"has_imaginary_modes": null, "highest_frequency_cm-1": 926, "optical_frequencies_at_gamma_cm-1": [38, 46, 57, 62, 62, 66, 73, 76, 89, 89, 92, 96, 96, 102, 116, 145, 160, 166, 173, 190, 192, 197, 205, 211, 218, 234, 244, 249, 260, 271, 286, 313, 313, 321, 326, 355, 364, 408, 409, 441, 448, 496, 518, 525, 531, 674, 678, 758, 770, 806, 813, 830, 845, 868, 876, 879, 886], "highest_longitudinal_frequency_at_gamma_cm-1": 913, "frequencies_at_zone_boundary_cm-1": {"q = (0, 0, 1/2)": [8, 8, 40, 40, 51, 51, 69, 69, 74, 74, 93, 93, 99, 99, 113, 113, 138, 138, 146, 146, 175, 175, 196, 196, 202, 202, 208, 208, 234, 234, 256, 256, 273, 273, 293, 293, 347, 347, 360, 360, 413, 413, 446, 446, 513, 513, 528, 528, 731, 731, 749, 749, 822, 822, 829, 829, 871, 871, 884, 884], "q = (1, 0, 0)": [9, 45, 46, 52, 53, 55, 60, 61, 73, 74, 76, 80, 91, 99, 102, 108, 113, 116, 138, 146, 151, 168, 182, 197, 203, 210, 212, 222, 229, 247, 254, 258, 276, 278, 308, 322, 324, 335, 355, 359, 410, 412, 439, 448, 495, 525, 527, 530, 675, 677, 760, 794, 813, 821, 833, 833, 865, 868, 870, 926], "q = (1/2, 1/2, 0)": [24, 35, 46, 46, 58, 60, 61, 65, 69, 70, 78, 82, 84, 86, 96, 100, 116, 121, 136, 148, 161, 174, 184, 196, 203, 206, 210, 221, 236, 241, 253, 260, 276, 280, 313, 322, 326, 327, 358, 358, 410, 410, 441, 448, 500, 521, 529, 529, 674, 677, 771, 778, 811, 813, 835, 837, 864, 868, 887, 914], "q = (1/2, 1/2, 1/2)": [24, 33, 44, 48, 55, 66, 71, 72, 74, 75, 81, 88, 92, 102, 105, 106, 123, 129, 150, 154, 170, 172, 192, 195, 204, 205, 212, 217, 234, 247, 249, 259, 269, 272, 294, 295, 345, 353, 355, 359, 402, 416, 443, 448, 515, 516, 525, 528, 728, 736, 738, 750, 822, 823, 825, 833, 867, 870, 879, 889], "q = (1, 0, 1/2)": [46, 46, 49, 49, 64, 64, 68, 68, 71, 71, 76, 76, 99, 99, 112, 112, 126, 126, 137, 137, 166, 166, 201, 201, 207, 207, 211, 211, 250, 250, 252, 252, 262, 262, 299, 299, 348, 348, 356, 356, 406, 406, 446, 446, 516, 516, 527, 527, 731, 731, 741, 741, 822, 822, 830, 830, 870, 870, 884, 884]}, "dispersion_cm-1": {"(ζ, 0, 0)": {"ζ = 0": [0, 0, 0, 38, 46, 57, 62, 66, 66, 73, 76, 89, 89, 92, 96, 96, 102, 122, 145, 163, 166, 173, 190, 192, 197, 205, 215, 218, 234, 244, 249, 260, 271, 286, 313, 318, 321, 326, 355, 364, 408, 409, 441, 448, 510, 518, 525, 531, 674, 678, 758, 770, 806, 813, 832, 845, 868, 876, 886, 912], "ζ = 1/2*": [17, 28, 44, 49, 53, 62, 65, 65, 69, 70, 75, 81, 84, 89, 95, 103, 109, 125, 138, 152, 159, 173, 182, 200, 201, 208, 213, 221, 226, 252, 252, 254, 275, 282, 308, 319, 324, 330, 357, 359, 410, 410, 440, 448, 504, 522, 525, 531, 674, 677, 759, 781, 809, 816, 832, 839, 864, 871, 882, 920], "ζ = 1": [9, 45, 46, 52, 53, 55, 60, 61, 73, 74, 76, 80, 91, 99, 102, 108, 113, 116, 138, 146, 151, 168, 182, 197, 203, 210, 212, 222, 229, 247, 254, 258, 276, 278, 308, 322, 324, 335, 355, 359, 410, 412, 439, 448, 495, 525, 527, 530, 675, 677, 760, 794, 813, 821, 833, 833, 865, 868, 870, 926]}, "(0, ζ, 0)": {"ζ = 0": [0, 0, 0, 38, 46, 57, 61, 62, 67, 73, 76, 89, 92, 96, 96, 102, 103, 116, 146, 160, 166, 173, 190, 192, 197, 205, 211, 219, 234, 244, 255, 260, 271, 286, 313, 321, 326, 332, 356, 364, 408, 410, 441, 448, 496, 518, 529, 531, 674, 678, 770, 796, 808, 813, 830, 845, 868, 876, 879, 903], "ζ = 1/2*": [9, 30, 43, 43, 57, 59, 61, 62, 69, 71, 75, 82, 86, 97, 101, 106, 107, 114, 142, 153, 158, 172, 184, 197, 199, 204, 214, 221, 238, 245, 247, 260, 274, 282, 313, 320, 324, 334, 355, 361, 409, 411, 440, 448, 495, 522, 529, 530, 674, 678, 765, 795, 813, 813, 831, 841, 866, 867, 876, 916], "ζ = 1": [9, 45, 46, 52, 53, 55, 60, 61, 73, 74, 76, 80, 91, 99, 102, 108, 113, 116, 138, 146, 151, 168, 182, 197, 203, 210, 212, 222, 229, 247, 254, 258, 276, 278, 308, 322, 324, 335, 355, 359, 410, 412, 439, 448, 495, 525, 527, 530, 675, 677, 760, 794, 813, 821, 833, 833, 865, 868, 870, 926]}, "(0, 0, ζ)": {"ζ = 0": [0, 0, 0, 38, 46, 57, 62, 62, 66, 73, 76, 89, 89, 92, 96, 96, 102, 116, 145, 161, 166, 173, 190, 192, 197, 205, 213, 218, 234, 245, 249, 271, 274, 286, 313, 321, 326, 335, 355, 364, 408, 409, 441, 462, 496, 518, 525, 531, 678, 740, 758, 770, 806, 813, 830, 845, 868, 876, 886, 890], "ζ = 1/4*": [-8, 24, 34, 44, 54, 63, 68, 69, 74, 75, 77, 84, 91, 92, 102, 103, 121, 134, 142, 160, 170, 172, 179, 186, 191, 211, 212, 220, 230, 251, 254, 255, 278, 289, 299, 306, 334, 344, 354, 362, 408, 414, 441, 458, 501, 521, 522, 533, 695, 743, 755, 760, 813, 816, 828, 841, 869, 874, 885, 887], "ζ = 1/2": [8, 8, 40, 40, 51, 51, 69, 69, 74, 74, 93, 93, 99, 99, 113, 113, 138, 138, 146, 146, 175, 175, 196, 196, 202, 202, 208, 208, 234, 234, 256, 256, 273, 273, 293, 293, 347, 347, 360, 360, 413, 413, 446, 446, 513, 513, 528, 528, 731, 731, 749, 749, 822, 822, 829, 829, 871, 871, 884, 884]}}, "density_of_states": {"bin_width_cm-1": 50, "percent_of_modes": [6, 18, 8, 9, 9, 8, 5, 4, 6, 1, 6, 0, 0, 2, 2, 3, 7, 6, 1]}, "mean_frequency_cm-1": 338, "mean_frequency_by_element_cm-1": {"Ag": 78, "Cu": 125, "As": 303, "O": 428}, "debye_temperature_of_the_mean_frequency_K": 648, "widest_gap_cm-1": 141, "branch_groups": [{"branches": 40, "range_cm-1": [0, 364], "kinetic_energy_percent": {"O": 49, "As": 22, "Ag": 15, "Cu": 14}}, {"branches": 2, "range_cm-1": [402, 416], "kinetic_energy_percent": {"O": 93}}, {"branches": 2, "range_cm-1": [439, 462], "kinetic_energy_percent": {"O": 68, "Cu": 25}}, {"branches": 4, "range_cm-1": [495, 533], "kinetic_energy_percent": {"O": 73, "As": 26}}, {"branches": 4, "range_cm-1": [674, 796], "kinetic_energy_percent": {"O": 91}}, {"branches": 4, "range_cm-1": [806, 845], "kinetic_energy_percent": {"O": 90}}, {"branches": 4, "range_cm-1": [862, 926], "kinetic_energy_percent": {"O": 76, "As": 23}}], "zero_point_energy_meV_per_atom": 62.8, "vibrational_free_energy_meV_per_atom": {"50 K": 62, "100 K": 58, "200 K": 43, "298 K": 20, "600 K": -87, "1000 K": -284}, "vibrational_entropy_J_per_K_mol_atoms": {"50 K": 4.1, "100 K": 9.7, "200 K": 19.1, "298 K": 26.2, "600 K": 41.1, "1000 K": 53.2}, "isochoric_heat_capacity_J_per_K_mol_atoms": {"50 K": 5.9, "100 K": 10.7, "200 K": 16.2, "298 K": 19.3, "600 K": 23.0, "1000 K": 24.2}, "isochoric_specific_heat_at_298_K_J_per_g_K": 0.462, "mean_on_site_force_constant_N_per_m": {"Ag": 54, "Cu": 110, "As": 691, "O": 241}, "rms_displacement_along_one_axis_at_298_K_Å": null, "rms_displacement_along_one_axis_at_0_K_Å": null, "rms_displacement_by_axis_at_298_K_Å": null}, "ground_state": {"method": "r²SCAN", "program": "dft", "energy_above_hull_meV_per_atom": 97, "magnetic_order": "none"}, "notes_on_the_results": {"notes": ["No mode is imaginary at the wavevectors that were calculated. Between them the interpolation dips to 13i cm⁻¹ in a few modes, which is probably its own error. Calculated directly at q = (0, 0, 1/5), where it gave 11i, the lowest mode is 15 cm⁻¹. At its other dips, calculated directly, the lowest mode is 9 cm⁻¹ at q = (2/5, 0, 2/5).", "The mode of 9 cm⁻¹ at the zone-boundary point q = (1, 0, 0) is within the calculation's noise of zero, and so might be imaginary.", "The zone's boundary is listed only where a wave doubles the cell. The softest mode there has 52% of its kinetic energy on Ag, 19% on As, 18% on O and 11% on Cu. Ag moves furthest.", "The displacements are unsettled and may be far off, and the sums at 50 to 200 K are less sure than the rest, since they rest on the longest waves, which the interpolation makes too soft.", "The dispersion's lines are in the reciprocal axes of the conventional cell, and run from Γ up to the wave that doubles the primitive cell. A point with * is interpolated, which is least sure for the lowest branches, and can make a real mode imaginary. At ζ = 0 the longitudinal modes have their shift for that direction. Here the interpolation may well make the lowest modes too soft."]}, "run_times": {"this_property": ["r²SCAN single point, 173 runs: from 21 s (20 atoms, 240 k-points) to 7.5 min (100 atoms, 48 k-points) on 16 vCPUs, summing to 6.5 h.", "r²SCAN DFPT permittivity and Born charges with their ground state (20 atoms, 144 k-points, 540-point k-mesh for the density and further k-points of its own for the field's response): 7.4 min on 16 vCPUs (Intel Xeon).", "phonopy, phonon spectrum and thermal properties from given force constants (20 atoms): 8 s on 4 vCPUs (AMD EPYC).", "phonopy, phonon density of states from given force constants (20 atoms): 4 s on 4 vCPUs (AMD EPYC).", "phonopy, phonon dispersion from given force constants (20 atoms): 2 s on 4 vCPUs (AMD EPYC).", "Together these used 105 vCPU-hours."]}}